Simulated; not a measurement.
{"formula": "Ca2CuZn2As3", "space_group": "P6_3/mmc", "property": "lattice thermal conductivity", "of": {"temperature_K": 600}, "method": {"name": "the phonons' Boltzmann equation with three-phonon, four-phonon and isotope scattering, and wave-like tunnelling between branches, on forces from r²SCAN", "program": "The DFT code, phono3py 4.13 and FourPhonon 1.3, with our own scripts for the force constants", "known_error": "In our tests near 300 K, some in PBEsol, crystals that were too anharmonic for this method or had imaginary modes came out at 0.3 to 4 times the measured value."}, "notes": ["The crystal is taken as perfectly ordered, and any mixing of its elements on one kind of site, as in a solid solution, would usually lower the conductivity, and greatly if their masses differ widely.", "An element's sites are numbered in the order in which the structure lists them.", "Wavevectors q are in the reciprocal axes of the conventional cell."], "caution": "Some of these results are doubtful; see the notes after them.", "structure": {"cell": {"a": 4.153, "c": 21.88}, "sites": [["Ca", "4e", 0, 0, 0.1595], ["Cu", "2c", "1/3", "2/3", 0.25], ["Zn", "4f", "1/3", "2/3", 0.542], ["As", "2d", "1/3", "2/3", 0.75], ["As", "4f", "1/3", "2/3", 0.0766]], "relaxed_in": "r²SCAN", "starting_structure": "a calculated one, made by putting other elements into a structure from the Materials Project or the Crystallography Open Database and relaxing it with the learned potential PET-OMat"}, "values": {"conductivity_W_per_m_K": null}, "ground_state": {"method": "r²SCAN", "program": "dft", "energy_above_hull_meV_per_atom": 0, "magnetic_order": "none"}, "notes_on_the_results": {"notes": ["The conductivity isn't settled, since in displacements as large as thermal motion's at 600 K the cubic forces are 33.3% of the harmonic ones, and we trust force constants of the lattice at rest only up to 30%. Its phonons' widths are on average 4.1% of their frequencies. The fitted force constants give no imaginary phonon.", "The solution itself came to 1.90 W/(m K), as a mean over directions. That and the figures below may be far off, and count as no values. In our tests, crystals that were too anharmonic mostly came out at 0.4 to 0.9 times their measured conductivities, but CuI at 4 times. The force constants were fitted to the forces in 54 randomly displaced supercells, with Born charges found by perturbation theory with r²SCAN.", "By direction, the solution came to 2.30 W/(m K) in the plane of a and b, and 1.10 along c.", "The heat capacity is 2.00 MJ/(m³ K). In displacements as large as classical thermal motion's, the cubic forces are 33% of the harmonic ones. The strongest bonds set that figure, which says little of a loosely held atom. Over all the modes, most of which carry little heat, the phonons' widths are on average 4.1% of their frequencies. Four-phonon collisions make 12% of the scattering of those that carry the heat.", "Half of the heat is carried by phonons below 53 cm⁻¹, and nine tenths below 114, in a spectrum that reaches 250. Half is carried by free paths of over 14 nm, in modes that hold 0.92% of the heat capacity. Half is carried by phonons that are faster than 2.6 km/s, and half by those that live longer than 5.4 ps. These medians follow whichever modes still carry the heat, so more scattering can raise them. Those figures are of the mean over directions. In the worst one, half of the heat is carried by modes that hold 0.20% of the heat capacity, and the carriers' velocities have a median component that way of 2.0 km/s, and their lifetimes a median of 11 ps. In the best, those are 0.75%, 2.0 km/s and 4.2 ps.", "By frequency, in steps of 20 cm⁻¹ from zero, the shares of the heat are 4, 30, 22, 15, 12, 7, 3 and 1%, with 5% above 160. By branch, counted from the lowest at each wavevector, the first 6 carry 12, 16, 15, 6, 10 and 4%, and the other 42 together 36%.", "These are the 8 modes with the largest shares of the heat on this mesh of 507 wavevectors, each with its number of equivalent wavevectors, its frequency, speed and lifetime, and their joint share: branch 3 at q = (1/13, 0, 0), ×6, 38 cm⁻¹, 5.1 km/s, 16 ps, 7.7%; branch 5 at q = (1/13, 0, 1/3), ×12, 42 cm⁻¹, 4.8 km/s, 9.4 ps, 6.3%; branch 2 at q = (1/13, 0, 0), ×6, 22 cm⁻¹, 3.0 km/s, 28 ps, 4.5%; branch 2 at q = (1/13, 0, 1/3), ×12, 26 cm⁻¹, 2.9 km/s, 17 ps, 4.0%; branch 1 at q = (1/13, 0, 1/3), ×12, 25 cm⁻¹, 2.7 km/s, 18 ps, 3.8%; branch 3 at q = (0, 0, 1/3), ×2, 23 cm⁻¹, 4.5 km/s, 28 ps, 2.5%; branch 1 at q = (1/13, 0, 0), ×6, 19 cm⁻¹, 2.6 km/s, 18 ps, 2.3%; branch 7 at q = (1/13, 0, 1/3), ×12, 54 cm⁻¹, 3.8 km/s, 7.0 ps, 2.0%. The modes nearest Γ also stand for the longer waves that the mesh misses, so their shares, and those of the lowest frequencies, depend on the mesh.", "It would be 14% higher without four-phonon scattering, 1% higher with one isotope of each element, and 1% lower by relaxation times, which treat every collision as resisting the flow. Tunnelling between modes gives 12% of it, or 0.23 W/(m K), which is left out of the shares of the heat above. Our own correction for the longest sound waves, which phono3py's mesh samples poorly, gives 12% of the conductivity. In grains of 100 nm, whose walls scatter every phonon, it is 1.54 W/(m K), or 81% as much. That includes 0.23 W/(m K) of tunnelling, which was calculated again with the walls' scattering added to the modes' widths. Of the heat in those grains, tunnelling aside, half is carried below 63 cm⁻¹ and nine tenths below 128, and the lowest three branches carry 36%. With tunnelling, the conductivity within such a grain is 1.89 W/(m K) along a, 1.89 along b and 0.84 along c. Tunnelling isn't calculated again for the mean values without four-phonon scattering and with one isotope of each element, but is held at 0.23 W/(m K).", "By the fitted force constants, the lowest optical mode at Γ is 33 cm⁻¹, moving the atoms mostly perpendicular to c, with 45% of its kinetic energy on As (23% on As2 and 22% on As1), 19% on Cu, 18% on Ca and 17% on Zn; and the lowest mode of the waves that double the cell, at A, is 19 cm⁻¹, moving the atoms mostly perpendicular to c, with 45% of its kinetic energy on As (30% on As2 and 15% on As1), 26% on Zn, 16% on Ca and 13% on Cu. Under 40 cm⁻¹ the fit can be off by tens of cm⁻¹, and can hide a weak instability. A mode can be low because its atoms are heavy, so these shares needn't show which atom is held most loosely.", "At 600 K its phonons are strongly damped. Heat then also shifts their frequencies, which is left out, and can change the value by a third or more.", "A separate calculation of its harmonic spectrum, by frozen waves, found no imaginary mode at its own wavevectors.", "The remaining notes are on the crystal's structure and ground state.", "In r²SCAN, a gap as narrow as this crystal's is often half the real one, or less."]}, "run_times": {"this_property": ["Drawing of randomly displaced supercells: 1 s on 4 vCPUs (AMD EPYC).", "r²SCAN single point, 58 runs: from 38 s (48 atoms, 32 k-points) to 3.2 min (80 atoms, 36 k-points) on 16 vCPUs (AMD EPYC), summing to 78 min.", "r²SCAN DFPT permittivity and Born charges with their ground state (16 atoms, 162 k-points, 392-point k-mesh for the density and further k-points of its own for the field's response): 2.4 min on 16 vCPUs (AMD EPYC).", "phono3py and FourPhonon, phonon Boltzmann transport with three-phonon scattering and randomly sampled four-phonon processes, after a fit of force constants to given forces (16 atoms, 507 three-phonon q-points): 4.7 min on 16 vCPUs (AMD EPYC).", "Together these used 23 vCPU-hours."]}}